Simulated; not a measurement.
{"formula": "CsCrCl3", "space_group": "C2/c", "property": "phonon spectrum", "method": {"name": "harmonic phonons by finite displacements in r²SCAN+U+rVV10", "program": "The DFT code for the forces and phonopy 4.13 for the interpolation, with our own scripts for the force constants and sums", "known_error": "In our tests of r²SCAN on magnetic insulators, mostly with a U, the highest optical frequency at Γ, without any longitudinal shift, was typically 1% from the measured one and at worst 35% (17 crystals), and the entropy, which lacks the spins' part, up to 22% too low (4)."}, "notes": ["The force constants are from frozen waves at 8 distinct wavevectors, on a superlattice that is at least 12 Å across.", "Its magnetic state has less symmetry than its space group, as has any distortion that comes with it, which can split modes, and where it makes two kinds of one named point, the softer is listed.", "The LO–TO splitting is from Born charges and ε∞ found by perturbation theory with PBEsol+U, on the crystal as relaxed in PBEsol+U, with a U of 2.8 eV on Cr, so the longitudinal modes and the highest frequency are less sure than the rest.", "The optical frequencies at Γ are without the shift of the longitudinal modes.", "The sums over the modes are given whether or not the crystal survives to each temperature, and leave out anharmonicity, thermal expansion and the spins' part.", "An instability between the calculated wavevectors could be missed, as could a weak one to a uniform strain.", "The Debye temperature is that of a Debye spectrum with the same mean frequency, and can lie far from the usual one, which rests on the sound waves.", "The dispersion's lines are in the reciprocal axes of the conventional cell, and run from Γ up to the wave that doubles the primitive cell. A point with * is interpolated, which is least sure for the lowest branches, and can make a real mode imaginary. At ζ = 0 the longitudinal modes have their shift for that direction. The moments make some equivalent directions unlike. Each line is only one of those, and its indices don't say which.", "Wavevectors q are in the reciprocal axes of the conventional cell. After ≡ comes the shortest equivalent one.", "The remaining notes are on the crystal's structure and ground state.", "In our tests on five chlorides and bromides, the gap in r²SCAN with a U was up to 1.5 eV too narrow.", "r²SCAN+U+rVV10 can choose the wrong magnetic order, or give one to a crystal that really has none.", "With a U, an order of the d orbitals can distort a crystal far more than it really does."], "caution": "Some of these results are doubtful; see the notes after them.", "values": {"has_imaginary_modes": false, "highest_frequency_cm-1": 328, "optical_frequencies_at_gamma_cm-1": [41, 48, 54, 55, 74, 74, 78, 94, 101, 109, 122, 131, 133, 133, 144, 158, 159, 162, 177, 196, 197, 235, 255, 265, 302, 307, 318], "highest_longitudinal_frequency_at_gamma_cm-1": 328, "frequencies_at_zone_boundary_cm-1": {"q = (1, 0, 0) ≡ (0, 1, 0)": [22, 37, 38, 44, 50, 59, 73, 74, 76, 90, 97, 104, 110, 126, 131, 134, 140, 144, 155, 162, 164, 175, 193, 214, 235, 255, 260, 302, 307, 327], "q = (1/2, 1/2, 0)": [30, 37, 38, 41, 46, 59, 71, 72, 74, 90, 98, 103, 104, 124, 132, 138, 140, 142, 157, 160, 165, 175, 194, 206, 241, 255, 260, 305, 307, 324], "q = (0, 0, 1/2)": [37, 37, 39, 39, 48, 48, 72, 72, 76, 76, 101, 101, 112, 112, 128, 128, 140, 140, 159, 159, 174, 174, 198, 198, 251, 251, 291, 291, 314, 314], "q = (1, 0, 1/2) ≡ (0, 1, 1/2)": [38, 38, 51, 51, 62, 62, 74, 74, 81, 81, 108, 108, 112, 112, 129, 129, 136, 136, 161, 161, 175, 175, 202, 202, 248, 248, 289, 289, 308, 308], "q = (1/2, 1/2, 1/2)": [38, 39, 46, 50, 60, 63, 67, 75, 78, 82, 107, 109, 111, 115, 123, 126, 137, 137, 158, 162, 173, 178, 198, 207, 247, 248, 289, 291, 308, 309]}, "dispersion_cm-1": {"(ζ, 0, 0)": {"ζ = 0": [0, 0, 0, 41, 49, 54, 55, 73, 78, 88, 95, 101, 109, 122, 131, 133, 140, 144, 158, 160, 166, 177, 196, 197, 235, 255, 265, 307, 318, 321], "ζ = 1/2*": [29, 39, 40, 43, 51, 54, 64, 74, 76, 90, 97, 103, 104, 124, 133, 135, 141, 142, 157, 159, 166, 174, 200, 201, 239, 255, 260, 307, 312, 319], "ζ = 1": [22, 37, 38, 44, 50, 59, 73, 74, 76, 90, 97, 104, 110, 126, 131, 134, 140, 144, 155, 162, 164, 175, 193, 214, 235, 255, 260, 302, 307, 327]}, "(0, ζ, 0)": {"ζ = 0": [0, 0, 0, 41, 48, 54, 55, 74, 78, 89, 93, 101, 109, 122, 131, 133, 133, 145, 159, 162, 163, 179, 196, 197, 235, 255, 265, 302, 318, 324], "ζ = 1/2*": [14, 23, 40, 43, 46, 55, 57, 74, 85, 87, 95, 103, 109, 124, 131, 133, 136, 145, 157, 162, 163, 177, 195, 206, 235, 255, 263, 302, 313, 325], "ζ = 1": [22, 37, 38, 44, 50, 59, 73, 74, 76, 90, 97, 104, 110, 126, 131, 134, 140, 144, 155, 162, 164, 175, 193, 214, 235, 255, 260, 302, 307, 327]}, "(0, 0, ζ)": {"ζ = 0": [0, 0, 0, 41, 54, 55, 57, 73, 75, 78, 94, 101, 109, 122, 131, 133, 143, 144, 158, 159, 176, 177, 196, 197, 235, 265, 274, 307, 315, 318], "ζ = 1/4*": [18, 21, 38, 42, 51, 54, 68, 72, 76, 84, 86, 91, 117, 118, 127, 133, 141, 148, 154, 161, 173, 175, 197, 198, 240, 260, 279, 302, 314, 316], "ζ = 1/2": [37, 37, 39, 39, 48, 48, 72, 72, 76, 76, 101, 101, 112, 112, 128, 128, 140, 140, 159, 159, 174, 174, 198, 198, 251, 251, 291, 291, 314, 314]}}, "density_of_states": {"bin_width_cm-1": 20, "percent_of_modes": [0, 7, 13, 10, 8, 6, 12, 8, 9, 4, 3, 1, 5, 2, 2, 8, 1]}, "mean_frequency_cm-1": 143, "mean_frequency_by_element_cm-1": {"Cs": 53, "Cr": 182, "Cl": 161}, "debye_temperature_of_the_mean_frequency_K": 275, "widest_gap_cm-1": 21, "branch_groups": [{"branches": 22, "range_cm-1": [0, 184], "kinetic_energy_percent": {"Cl": 56, "Cs": 27, "Cr": 16}}, {"branches": 2, "range_cm-1": [193, 214], "kinetic_energy_percent": {"Cl": 93}}, {"branches": 6, "range_cm-1": [235, 328], "kinetic_energy_percent": {"Cl": 63, "Cr": 37}}], "zero_point_energy_meV_per_atom": 26.7, "vibrational_free_energy_meV_per_atom": {"50 K": 25, "100 K": 19, "200 K": -6, "298 K": -42, "600 K": -195, "1000 K": -458}, "vibrational_entropy_J_per_K_mol_atoms": {"50 K": 6.8, "100 K": 16.5, "200 K": 30.5, "298 K": 39.7, "600 K": 56.7, "1000 K": 69.3}, "isochoric_heat_capacity_J_per_K_mol_atoms": {"50 K": 10.2, "100 K": 17.5, "200 K": 22.4, "298 K": 23.7, "600 K": 24.6, "1000 K": 24.8}, "isochoric_specific_heat_at_298_K_J_per_g_K": 0.407, "mean_on_site_force_constant_N_per_m": {"Cs": 25, "Cr": 130, "Cl": 65}, "rms_displacement_along_one_axis_at_298_K_Å": {"Cs": 0.166, "Cr": 0.132, "Cl": 0.145}, "rms_displacement_along_one_axis_at_0_K_Å": {"Cs": 0.052, "Cr": 0.052, "Cl": 0.062}, "rms_displacement_by_axis_at_298_K_Å": {"Cs": {"a": 0.15, "b": 0.147, "c": 0.194}, "Cr": {"a": 0.135, "b": 0.132, "c": 0.128}, "Cl": {"a": 0.144, "b": 0.142, "c": 0.151}}}, "measured": ["Measured on CsCrCl3 (phase not stated): heat capacity 127.9 J/(mol K), or 25.58 J/(K·mol of atoms) (298 K, adiabatic calorimetry).", "Measured on CsCrCl3 (phase not stated): heat capacity 127.9 J/(mol K) (298 K, adiabatic calorimetry)."], "structure": {"cell": {"a": 7.249, "b": 12.278, "c": 6.157, "beta": 92.73}, "sites": [["Cs", "4e", 0, 0.3366, 0.25], ["Cr", "4a", 0, 0, 0], ["Cl", "4e", 0, 0.8464, 0.25], ["Cl", "8f", 0.2431, 0.0841, 0.218]], "relaxed_in": "r²SCAN+U+rVV10 (U = 1 eV on Cr)", "starting_structure": "a calculated one from the Materials Project"}, "ground_state": {"method": "r²SCAN+U+rVV10", "program": "dft", "energy_above_hull_meV_per_atom": 0, "magnetic_order": "antiferromagnetic"}, "notes_on_the_results": {"notes": ["The zone's boundary is listed only where a wave doubles the cell. The softest mode there has 49% of its kinetic energy on Cl, 26% on Cs and 24% on Cr, and moves the atoms mostly along c.", "The forces are those of its calculated antiferromagnetic order at 0 K.", "Its d or f orbitals are ordered, and how its modes split depends on which of their states the search found.", "The remaining notes are on the crystal's structure and ground state.", "The crystal's relaxation began in space group C2/m with 10 atoms in the primitive cell, and didn't keep that symmetry."]}, "run_times": {"this_property": ["r²SCAN+U+rVV10 single point, 151 runs (spin-polarised): from 18 s (20 atoms, 72 k-points) to 78 s (40 atoms, 36 k-points) on 16 vCPUs (AMD EPYC), summing to 2.2 h.", "PBEsol+U single point, 4 runs (20 atoms, spin-polarised): from 10 s (12 k-points, light settings) to 16 s (16 k-points) on 4 vCPUs (AMD EPYC), summing to 51 s.", "PBEsol+U search for the lowest filling of the orbitals, 2 runs (20 atoms, spin-polarised, light settings): 7 s (6 k-points) and 7 s (4 k-points) on 4 vCPUs (AMD EPYC).", "PBEsol+U relaxation, 2 runs (20 atoms, spin-polarised): 20 s (16 k-points, 8 steps) and 23 s (72 k-points, 2 steps) on 16 vCPUs (AMD EPYC).", "PBEsol+U single point with band energies, 3 runs (20 atoms, 72 k-points, spin-polarised): from 20 s (bands at 15 k-points) to 40 s (bands at 73 k-points) on 16 vCPUs (AMD EPYC), summing to 88 s.", "PBEsol+U DFPT permittivity and Born charges with their ground state (20 atoms, 32 k-points, further k-points of its own for the field's response, spin-polarised): 58 s on 16 vCPUs (AMD EPYC).", "phonopy, phonon spectrum and thermal properties from given force constants (10 atoms): 4 s on 4 vCPUs (AMD EPYC).", "phonopy, phonon density of states from given force constants (10 atoms): 2 s on 4 vCPUs (AMD EPYC).", "phonopy, phonon dispersion from given force constants (10 atoms): 2 s on 4 vCPUs (AMD EPYC).", "Together these used 36 vCPU-hours."]}}